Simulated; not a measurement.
{"formula": "C15H15BrN4", "space_group": "P2_1/m", "property": "Bader charges", "method": {"name": "r²SCAN+rVV10, with Bader's analysis of the density", "program": "our DFT code", "known_error": "In our tests on over 100 crystals, our DFT code's and VASP's mean charges of an element differed by 0.01 e in the median, and by about 0.3 e at most, in perchlorates, where our DFT code's match a calculation with all the electrons."}, "notes": ["Sites are numbered by element in the order of the structure's list, and are given only where an element's atoms differ by 0.05 e or more.", "A Bader charge is not an oxidation state: in a salt it's usually smaller, and in an alloy it also counts how the atoms share the space.", "Our own script averages the atoms' charges, and gives any maximum of the density on a bond between two like atoms of a non-metal or metalloid to those atoms.", "The remaining notes are on the crystal's structure and ground state.", "In a crystal of molecules, the gap in r²SCAN+rVV10 was typically 35 to 45% narrower than by G₀W₀ in our tests."], "structure": {"cell": {"a": 6.93, "b": 14.848, "c": 6.767, "beta": 98.85}, "sites": [["C", "2e", 0.1266, 0.25, 0.2612], ["C", "4f", 0.0477, 0.0555, 0.7288], ["C", "4f", 0.075, 0.0847, 0.2337], ["C", "4f", 0.1391, 0.5912, 0.3146], ["C", "4f", 0.1538, 0.7045, 0.9133], ["C", "4f", 0.27, 0.0565, 0.2621], ["C", "4f", 0.2971, 0.5349, 0.3059], ["C", "4f", 0.4405, 0.115, 0.2386], ["H", "2e", 0.2579, 0.25, 0.3705], ["H", "4f", 0.1615, 0.6622, 0.3482], ["H", "4f", 0.1761, 0.0981, 0.7325], ["H", "4f", 0.2601, 0.6574, 0.983], ["H", "4f", 0.4082, 0.1593, 0.1082], ["H", "4f", 0.4438, 0.5627, 0.3277], ["H", "4f", 0.4847, 0.1573, 0.3705], ["H", "4f", 0.4341, 0.5731, 0.7795], ["N", "4f", 0.0225, 0.1771, 0.1952], ["N", "4f", 0.0788, 0.5317, 0.7676], ["Br", "2e", 0.411, 0.25, 0.7301]], "relaxed_in": "r²SCAN+rVV10", "starting_structure": "a measured one from the Crystallography Open Database"}, "values": {"mean_charges_e": {"C": 0.31, "H": 0.1, "N": -1.33, "Br": -0.77}, "charges_of_unlike_sites_e": {"C1": 1.05, "C2": 0.55, "C3": 0.93, "C4": -0.03, "C5": 0.4, "C6": 0.03, "C7": -0.03, "C8": -0.05, "H1": 0.24, "H2": 0.07, "H3": 0.1, "H4": 0.18, "H5": 0.06, "H6": 0.09, "H7": 0.05, "H8": 0.06, "N1": -1.36, "N2": -1.3}, "mean_basin_volumes_Å3": {"C": 9.8, "H": 6.1, "N": 13.5, "Br": 43.4}}, "ground_state": {"method": "r²SCAN+rVV10", "program": "our DFT code", "energy_above_hull_meV_per_atom": 211, "magnetic_order": "none"}, "notes_on_the_results": {"notes": ["The basins leave out 2% of the cell, where the density is under 0.001 electrons per bohr³."]}, "run_times": {"this_property": ["Our DFT code, r²SCAN+rVV10 single point with Bader charges (70 atoms, 60 k-points): 34 s on 16 vCPUs (Intel Xeon)."]}}